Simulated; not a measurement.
{"formula": "PdAg14Au", "space_group": "Amm2", "property": "electric field gradients and quadrupole couplings", "method": {"name": "r²SCAN", "program": "dft", "known_error": "These runs use's own PAW data, which differ from the ground state's."}, "notes": ["The gradients are for atoms at rest. Vzz is the tensor's principal value of largest size. A coupling is the size of eQVzz/h, for the isotope's tabulated quadrupole moment Q (Stone, IAEA, INDC(NDS)-0833, 2021). A site's number counts its element's sites in the structure's order.", "Spin–orbit coupling is left out, which can move the gradients at and beside Au. In our tests it moved some heavy elements' by next to nothing, and Bi's in Bi₂Se₃ by over half."], "caution": "Some of these results are doubtful; see the notes after them.", "structure": {"cell": {"a": 9.463, "b": 5.791, "c": 10.004}, "sites": [["Pd", "2a", 0, 0, 0], ["Ag", "2b", 0.5, 0, 0.1658], ["Ag", "2b", 0.5, 0, 0.6656], ["Ag", "4c", 0.2494, 0, 0.8338], ["Ag", "4c", 0.2504, 0, 0.3329], ["Ag", "4d", 0, 0.2501, 0.2505], ["Ag", "4e", 0.5, 0.2499, 0.4159], ["Ag", "8f", 0.2483, 0.2485, 0.0828], ["Au", "2a", 0, 0, 0.4999]], "relaxed_in": "r²SCAN", "starting_structure": "a calculated one from the Alexandria database"}, "values": {"sites": {"Pd": {"Vzz_1e21_V_per_m2": null}, "Ag1": {"Vzz_1e21_V_per_m2": null}, "Ag2": {"Vzz_1e21_V_per_m2": null}, "Ag3": {"Vzz_1e21_V_per_m2": null}, "Ag4": {"Vzz_1e21_V_per_m2": null}, "Ag5": {"Vzz_1e21_V_per_m2": -3.47, "asymmetry": 0.45}, "Ag6": {"Vzz_1e21_V_per_m2": null}, "Ag7": {"Vzz_1e21_V_per_m2": null}, "Au": {"Vzz_1e21_V_per_m2": -7.99, "asymmetry": 0.01, "Vzz_axis": "along b (towards a neighbouring Pd)", "isotope": "197Au", "quadrupole_coupling_size_MHz": 106, "highest_NQR_line_MHz": 52.8}}}, "ground_state": {"method": "r²SCAN", "program": "dft", "energy_above_hull_meV_per_atom": 6, "magnetic_order": "none"}, "notes_on_the_results": {"notes": ["In 10²¹ V/m², Vzz comes out as −1.67 (asymmetry 0.34) at Pd, −0.21 (asymmetry 0.56) at Ag1, +0.1 (asymmetry 0.50) at Ag2, −1.59 (asymmetry 0.41) at Ag3, −1.16 (asymmetry 0.28) at Ag4, +0.56 (asymmetry 0.51) at Ag6 and −1.81 (asymmetry 0.52) at Ag7. That isn't given as a value, since it changes much with the k-points.", "At Au, a coarser mesh of k-points changes the gradient by 11%.", "By Löwdin's projections in the DFT code, Au's d orbitals hold 9.79 electrons, and dxy + dx²−y² − (dxz + dyz)/2 − dz² is +0.01, with z along the axis of Vzz. These counts move charge from anions to cations, so they compare only between sites with like neighbours, and to about 0.03 electron. A positive imbalance makes Vzz more positive, but uneven p orbitals, which aren't counted, often outweigh it.", "The gradient at Au is less sure than the known error says. Those of linear gold(I) were 11 to 38% too small, and those of square-planar gold(III) up to 1.9 mm/s off, most of all where the measured one is near zero.", "At Ag5, a coarser mesh of k-points may change the gradient by up to a quarter, or by 0.04 × 10²¹ V/m² where it is small."]}, "run_times": {"this_property": ["r²SCAN single point with electric field gradients (16 atoms, 847 k-points): 48 s on 16 vCPUs (Intel Xeon).", "r²SCAN single point with electric field gradients on a coarser k-mesh as a check (16 atoms, 336 k-points): 2.9 min on 4 vCPUs (Intel Xeon).", "r²SCAN single point (16 atoms, 768 k-points): 2.4 min on 16 vCPUs (Intel Xeon).", "Together these used 63 vCPU-minutes."]}}